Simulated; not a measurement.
{"formula": "ZrZn2", "space_group": "Fd-3m", "property": "sound speeds, the Debye temperature, and rough estimates of the thermal conductivity", "method": {"name": "Christoffel's equation for sound, starting from the crystal as relaxed in BLYP", "program": "dft", "run_in": "BLYP", "by_quantity": ["Debye temperature, longitudinal speed of sound, transverse speed of sound: BLYP, from the elastic constants"], "in_general": "The elastic constants, from strained cells in the ground state's own method, give the speeds and the Debye temperature. Cahill's model gives the conductivity of a glass, and Slack's formula a rough one for the crystal, with no scattering calculated and the anharmonicity guessed from Poisson's ratio. In our test on 51 measured crystals, with r²SCAN's elastic constants, Slack's was typically off by a factor of 2.6, either way. The ground state's own program gives the stresses. Our own scripts fit the elastic constants to them, and apply the published formulas."}, "structure": {"origin_choice": 2, "cell": {"a": 7.518}, "sites": [["Zr", "8a", 0.125, 0.125, 0.125], ["Zn", "16d", 0.5, 0.5, 0.5]], "relaxed_in": "BLYP", "starting_structure": "a measured one from the Crystallography Open Database"}, "values": {"longitudinal_sound_speed_of_a_polycrystal_in_km/s": 4.65, "shear_sound_speed_of_a_polycrystal_in_km/s": 2.53, "Debye_mean_of_the_sound_speeds_in_km/s": 2.83, "highest_sound_speed_in_any_direction_in_km/s": 4.66, "lowest_sound_speed_in_any_direction_in_km/s": 2.51, "acoustic_impedance_of_a_polycrystal_in_MRayl": 32.3, "Debye_temperature_from_the_elastic_constants_in_K": 323, "least_lattice_thermal_conductivity_at_300_K_by_Cahill's_model_in_W/(m_K)": 0.74, "lattice_thermal_conductivity_at_300_K_by_Slack's_formula_in_W/(m_K)": null}, "notes_on_the_results": {"notes": ["Sound, from the elastic constants by the DFT code's BLYP: in a polycrystal 4.65 km/s lengthwise and 2.53 in shear, from a bulk modulus of 90.9 GPa, a shear modulus of 44.5 GPa and a density of 6.94 g/cm³. Its acoustic impedance is 32.3 MRayl.", "The three waves' speeds in km/s are 4.64, 2.54 and 2.54 along a. Over all directions they range from 2.51 to 4.66.", "Debye temperature: 323 K, from a mean speed of 2.83 km/s, which is over the single crystal's directions and weights the slowest waves most.", "Cahill's model gives 0.74 W/(m K) at 300 K for the conductivity that its lattice would have as a glass, which is roughly the least that it could have.", "In BLYP it is a metal, whose electrons carry and scatter heat, so Slack's estimate is left out."]}, "run_times": {"this_calculation": ["BLYP relaxation in a fixed cell for the elastic constants, 3 runs (6 atoms, 13×13×13 k-mesh, spin-polarised): from 5 s (1 step) to 67 s (3 steps) on 16 vCPUs (Intel Xeon), summing to 2.0 min."]}}